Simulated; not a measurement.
{"material": "amorphous SiO₂/largely crystalline HfO₂ with an oxide layer of Ti", "family": "dipole layers between amorphous silica and largely crystalline hafnia", "design": {"dopant": "Ti", "codopant": null, "share": 50}, "added_cations_1e14_per_cm2": {"Ti": 7.26}, "method": "Learned potentials made this structure. NEP89 quenched the two films, and PET-MAD relaxed them, and then, with every mass set to 25 u, melted the middle of the stack at 5000 K, held it at 3200 K for 4.5 ps, cooled it to 1400 K in 9 ps and then to 100 K, and relaxed it. r²SCAN at 500 eV (PAW, Γ point, dipole correction) then relaxed it for up to 12 steps, towards 0.12 eV/Å. Atoms tagged 0 stayed where the potentials put them, and those tagged 2 moved as one body. The undoped stacks' and crystalline oxides' values were calculated beforehand in the DFT code, with the same PAW files. A threshold shift is the vacuum step of a blank, which is the same stack with a layer of HfO₂, less this stack's.", "check_against_measurements": "This method missed its check: for six elements, differences between mean shifts were 0.32 V off, where 0.25 was allowed and predicting no change gives 0.44. That supports a large change's direction, and not its size. The other quantities are unchecked. Measured with Ti alone, in other stacks: about +0.25 V for 1 nm of its oxide (Maeng et al., Applied Physics Letters 96, 082905, 2010).", "limits": "There is no silicon channel, gate metal or fixed charge, and the layer was put at the interface by hand. The potentials have no explicit long-range electrostatics. PET-MAD's energies favour large dipoles more than r²SCAN's do, so it probably exaggerates differences between layers. The slab's free faces can set its gap. The melt's height is fixed by an assumed volume for each oxide, which the added thickness mostly repeats.", "note": "This is one small glass. Its step scatters from glass to glass by 0.6 to 1.2 V, depending on the layer, so only the mean of many is a prediction. A state's shares are as the DFT code divides it among the atoms, and another division would give other shares.", "zero_of_the_shifts": "The blank only adds HfO₂ to HfO₂, which should shift nothing, yet its vacuum step lies 0.26 ± 0.05 V from that of the stack with no layer, for an unknown cause. So the zero of these shifts is unsure by about that much, and those from the blank were mostly more negative than the measured ones. This layer's mean shift is negative from the blank and positive from the stack with no layer, so the calculation doesn't show which way it moves a threshold.", "threshold_shift_of_all_cells_V": {"mean": -0.029, "standard_error": 0.062, "cells": 127, "mean_from_the_stack_with_no_layer": 0.234}, "r2SCAN": {"vacuum_step_hafnia_less_silica_eV": -1.203, "slab_gap_eV": 3.215, "highest_filled_state_shares": {"O": 0.95, "Si": 0.0, "Hf": 0.03, "Ti": 0.02}, "lowest_empty_state_shares": {"O": 0.19, "Si": 0.01, "Hf": 0.02, "Ti": 0.79}, "threshold_shift_V": -0.382, "largest_force_left_eV_per_angstrom": 0.103, "dopants": {"Ti": {"effective_coordination_number": 4.21, "oxygen_bond_angstrom": 1.859, "share_of_its_oxygens_on_Si": 0.38, "share_of_its_oxygens_on_Hf": 0.55}}, "Si_O_Si_bridges": 40, "oxygens_on_one_Si": 16, "O_O_bonds": 0}, "structure_from_the_learned_potentials": {"cell_angstrom": [10.5, 10.5, 29.0], "elements": "O O Si O O O O Si O O O Si O O O Si O Si Si O O O O O O O Si O Si Si O O O Si O O Si O Si O Si O O O O Si O O Si O Si O O O O Si O O Si O O Si Si O O Si Si O Si Si O O O Hf O Hf O Hf Hf Hf Hf Hf O O O O O Hf O O O O O O O Hf O Hf O Hf O Hf O O Hf O Hf O Hf O O O Hf O O O O Hf O O O O O Hf O Hf Hf O O O Hf O Hf O O O O Hf O Hf O O O O O O Ti O O O O Ti Ti O O O O O Ti O Ti O O Ti O Ti Ti O", "tags": "011101100111100111110100110110010101000001100110000011000111101100001101111222121222221211121211222122211122121111222122121211211211111122222121111111111111111111111111", "positions_angstrom": [[8.967, 6.445, 8.209], [10.234, 10.366, 12.706], [1.306, 3.459, 11.837], [3.06, 9.729, 9.928], [9.405, 0.626, 8.095], [8.408, 5.564, 12.771], [9.121, 4.983, 10.275], [9.169, 3.607, 6.34], [5.308, 5.463, 5.381], [7.072, 3.338, 16.428], [7.938, 7.578, 14.358], [7.939, 7.119, 12.804], [5.039, 6.778, 9.789], [7.286, 8.563, 7.973], [1.901, 3.538, 7.622], [1.031, 0.407, 11.875], [8.594, 10.467, 10.641], [2.041, 4.356, 8.993], [9.746, 10.332, 9.486], [3.543, 6.756, 12.832], [4.008, 9.13, 7.462], [3.615, 4.739, 9.194], [6.119, 5.39, 7.814], [0.86, 5.498, 8.882], [8.95, 8.194, 12.129], [5.105, 1.633, 11.621], [3.455, 10.267, 8.457], [7.484, 10.186, 12.987], [3.761, 5.179, 12.87], [6.698, 5.622, 6.262], [3.082, 10.198, 5.3], [0.619, 0.245, 10.285], [2.336, 0.606, 7.633], [6.782, 7.155, 15.443], [7.866, 4.524, 5.915], [1.314, 1.93, 12.258], [9.377, 0.523, 6.468], [7.292, 7.122, 5.906], [1.704, 3.716, 6.019], [3.676, 7.601, 5.166], [1.979, 0.696, 6.038], [0.338, 0.046, 16.141], [6.541, 5.58, 15.402], [3.804, 6.419, 7.346], [4.608, 0.813, 8.98], [1.563, 1.129, 16.239], [6.394, 7.182, 12.258], [8.884, 2.026, 6.016], [8.414, 7.812, 8.883], [9.402, 3.874, 7.925], [4.685, 5.792, 8.537], [0.396, 0.261, 5.891], [1.572, 3.453, 10.24], [2.422, 4.327, 12.568], [2.661, 4.949, 5.456], [9.754, 5.168, 8.83], [0.123, 4.007, 5.658], [7.75, 3.275, 11.717], [8.801, 9.825, 12.134], [10.338, 3.961, 12.282], [7.547, 7.397, 10.148], [7.172, 8.71, 6.339], [8.903, 4.406, 11.734], [5.7, 1.799, 18.211], [8.358, 9.813, 5.97], [4.127, 9.036, 5.845], [3.829, 6.07, 5.763], [2.122, 2.226, 5.462], [6.049, 7.633, 10.719], [3.066, 10.373, 13.995], [5.762, 9.239, 5.673], [9.721, 8.743, 9.113], [8.861, 1.902, 17.882], [7.208, 3.186, 18.497], [0.726, 2.517, 16.428], [3.775, 9.36, 22.299], [0.273, 5.479, 23.779], [2.022, 1.524, 23.402], [3.996, 8.262, 18.388], [7.27, 4.116, 22.309], [5.322, 5.605, 19.749], [2.023, 6.776, 23.407], [9.013, 5.527, 21.828], [7.275, 7.924, 23.834], [9.01, 0.276, 21.816], [0.272, 7.922, 23.83], [3.834, 9.532, 20.15], [0.272, 4.113, 22.304], [7.282, 9.681, 20.148], [4.114, 5.017, 14.487], [5.579, 9.616, 18.133], [5.525, 8.246, 22.018], [7.4, 1.771, 20.003], [2.022, 5.526, 21.824], [0.49, 6.861, 19.693], [8.998, 0.768, 16.214], [7.27, 2.671, 23.832], [7.272, 9.362, 22.299], [9.019, 3.0, 22.016], [9.159, 5.704, 19.767], [9.022, 8.246, 22.015], [0.271, 9.361, 22.301], [7.267, 0.229, 23.774], [0.192, 4.326, 20.205], [3.353, 7.17, 14.863], [0.156, 9.65, 20.147], [9.018, 1.526, 23.402], [5.521, 3.0, 22.018], [2.056, 0.244, 19.562], [5.524, 5.528, 21.826], [4.086, 3.01, 16.286], [2.425, 1.082, 14.86], [0.151, 3.232, 18.176], [2.1, 3.522, 18.669], [3.774, 0.226, 23.772], [2.024, 2.997, 22.013], [0.273, 2.67, 23.825], [9.035, 0.56, 19.676], [5.52, 0.277, 21.814], [3.773, 7.921, 23.83], [7.222, 4.658, 20.12], [2.023, 8.247, 22.015], [5.9, 7.368, 19.111], [5.524, 6.775, 23.412], [1.935, 8.968, 18.432], [3.905, 2.807, 18.29], [5.52, 1.522, 23.402], [8.878, 9.817, 18.055], [3.724, 1.469, 19.826], [0.264, 0.229, 23.772], [5.572, 0.447, 19.701], [7.24, 10.436, 15.666], [1.973, 5.333, 19.625], [10.333, 7.66, 16.973], [1.561, 6.354, 15.065], [0.371, 1.559, 19.431], [7.269, 5.48, 23.79], [9.021, 6.777, 23.411], [3.769, 2.669, 23.832], [3.773, 4.113, 22.306], [2.019, 0.274, 21.819], [3.908, 7.166, 16.784], [3.772, 5.479, 23.781], [3.808, 4.266, 20.212], [0.877, 5.257, 17.695], [8.899, 2.247, 14.85], [6.294, 9.792, 14.323], [2.524, 1.006, 17.589], [8.921, 4.408, 18.265], [4.969, 4.516, 11.992], [5.628, 9.191, 10.81], [7.262, 8.564, 18.432], [5.311, 4.019, 15.561], [6.23, 3.222, 14.072], [2.735, 9.009, 14.736], [5.545, 8.097, 14.866], [2.464, 10.283, 12.438], [3.491, 6.663, 19.508], [0.085, 8.328, 18.624], [8.643, 7.508, 19.188], [0.243, 6.056, 16.192], [5.42, 4.372, 18.159], [4.692, 0.049, 13.882], [4.53, 0.123, 10.693], [7.292, 7.717, 16.842], [8.093, 3.825, 15.014], [6.0, 3.056, 12.251], [9.395, 4.975, 15.502]]}, "structure_after_r2SCAN": {"cell_angstrom": [10.5, 10.5, 29.0], "elements": "O O Si O O O O Si O O O Si O O O Si O Si Si O O O O O O O Si O Si Si O O O Si O O Si O Si O Si O O O O Si O O Si O Si O O O O Si O O Si O O Si Si O O Si Si O Si Si O O O Hf O Hf O Hf Hf Hf Hf Hf O O O O O Hf O O O O O O O Hf O Hf O Hf O Hf O O Hf O Hf O Hf O O O Hf O O O O Hf O O O O O Hf O Hf Hf O O O Hf O Hf O O O O Hf O Hf O O O O O O Ti O O O O Ti Ti O O O O O Ti O Ti O O Ti O Ti Ti O", "tags": "011101100111100111110100110110010101000001100110000011000111101100001101111222121222221211121211222122211122121111222122121211211211111122222121111111111111111111111111", "positions_angstrom": [[8.967, 6.445, 8.209], [9.876, 10.6, 12.764], [1.308, 3.389, 11.813], [3.066, 9.789, 9.963], [9.405, 0.626, 8.095], [8.469, 5.684, 12.704], [9.096, 4.888, 10.26], [9.169, 3.607, 6.34], [5.308, 5.463, 5.381], [6.748, 3.022, 16.661], [7.657, 7.424, 14.486], [7.827, 7.138, 12.89], [5.041, 6.764, 9.79], [7.286, 8.563, 7.973], [1.901, 3.538, 7.622], [0.784, 0.382, 11.985], [8.396, 10.438, 10.623], [2.033, 4.347, 8.998], [9.625, 10.337, 9.524], [3.444, 6.593, 13.012], [4.008, 9.13, 7.462], [3.608, 4.739, 9.195], [6.119, 5.39, 7.814], [0.86, 5.498, 8.882], [8.789, 8.301, 12.308], [5.133, 1.608, 11.681], [3.455, 10.267, 8.457], [7.164, 10.166, 13.035], [3.757, 5.038, 12.97], [6.698, 5.622, 6.262], [3.082, 10.198, 5.3], [0.454, 0.226, 10.38], [2.336, 0.606, 7.633], [6.507, 6.937, 15.578], [7.866, 4.524, 5.915], [1.304, 1.867, 12.267], [9.377, 0.523, 6.468], [7.292, 7.122, 5.906], [1.704, 3.716, 6.019], [3.676, 7.601, 5.166], [1.979, 0.696, 6.038], [0.019, -0.4, 16.368], [6.273, 5.361, 15.634], [3.804, 6.419, 7.346], [4.608, 0.813, 8.98], [1.221, 0.704, 16.431], [6.307, 7.201, 12.266], [8.884, 2.026, 6.016], [8.414, 7.812, 8.883], [9.402, 3.874, 7.925], [4.685, 5.792, 8.537], [0.396, 0.261, 5.891], [1.542, 3.411, 10.212], [2.505, 4.159, 12.5], [2.661, 4.949, 5.456], [9.754, 5.168, 8.83], [0.123, 4.007, 5.658], [7.818, 3.282, 11.954], [8.518, 9.91, 12.187], [10.394, 3.998, 12.293], [7.566, 7.39, 10.166], [7.172, 8.71, 6.339], [8.944, 4.45, 11.785], [5.35, 1.335, 18.414], [8.358, 9.813, 5.97], [4.127, 9.036, 5.845], [3.829, 6.07, 5.763], [2.122, 2.226, 5.462], [6.058, 7.622, 10.703], [2.71, 10.058, 14.116], [5.762, 9.239, 5.673], [9.691, 8.755, 9.14], [8.493, 1.425, 18.134], [6.84, 2.741, 18.743], [0.417, 2.096, 16.679], [3.395, 8.913, 22.574], [-0.106, 5.032, 24.054], [1.642, 1.076, 23.677], [3.617, 7.841, 18.632], [6.891, 3.669, 22.584], [4.931, 5.128, 20.022], [1.644, 6.328, 23.682], [8.634, 5.079, 22.102], [6.896, 7.476, 24.109], [8.631, -0.172, 22.091], [-0.107, 7.474, 24.105], [3.461, 9.09, 20.427], [-0.107, 3.666, 22.579], [6.928, 9.223, 20.401], [3.959, 4.741, 14.585], [5.21, 9.185, 18.424], [5.146, 7.798, 22.293], [7.018, 1.32, 20.253], [1.642, 5.078, 22.099], [0.119, 6.391, 19.926], [8.637, 0.176, 16.547], [6.891, 2.224, 24.107], [6.893, 8.915, 22.574], [8.64, 2.552, 22.29], [8.79, 5.234, 20.033], [8.642, 7.798, 22.29], [-0.108, 8.914, 22.576], [6.888, -0.218, 24.048], [-0.17, 3.862, 20.462], [3.085, 6.877, 15.04], [-0.225, 9.189, 20.421], [8.639, 1.078, 23.676], [5.141, 2.552, 22.293], [1.701, -0.192, 19.835], [5.144, 5.08, 22.1], [3.857, 2.733, 16.393], [2.077, 0.728, 15.052], [-0.184, 2.777, 18.418], [1.791, 3.07, 18.912], [3.395, -0.221, 24.047], [1.645, 2.549, 22.288], [-0.107, 2.222, 24.1], [8.67, 0.101, 19.951], [5.14, -0.171, 22.089], [3.394, 7.473, 24.104], [6.855, 4.197, 20.382], [1.643, 7.799, 22.29], [5.531, 6.883, 19.319], [5.145, 6.328, 23.687], [1.566, 8.562, 18.698], [3.543, 2.291, 18.358], [5.141, 1.074, 23.677], [8.56, 9.357, 18.316], [3.364, 1.034, 20.01], [-0.115, -0.219, 24.047], [5.205, 0.023, 19.965], [6.866, 10.059, 15.767], [1.62, 4.856, 19.897], [10.032, 7.18, 17.219], [1.345, 5.948, 15.318], [0.024, 1.095, 19.672], [6.89, 5.032, 24.064], [8.642, 6.329, 23.686], [3.39, 2.221, 24.106], [3.393, 3.665, 22.581], [1.64, -0.174, 22.094], [3.634, 6.883, 16.956], [3.393, 5.031, 24.056], [3.417, 3.863, 20.534], [0.53, 4.787, 17.931], [8.619, 1.705, 15.217], [5.977, 9.526, 14.342], [2.215, 0.57, 17.761], [8.572, 3.94, 18.526], [5.065, 4.481, 12.154], [5.646, 9.181, 10.735], [6.86, 8.076, 18.71], [5.104, 3.77, 15.724], [6.144, 3.008, 14.224], [2.421, 8.682, 14.866], [5.253, 7.832, 14.976], [2.006, 10.019, 12.63], [3.115, 6.19, 19.66], [-0.285, 7.865, 18.872], [8.271, 7.026, 19.415], [-0.014, 5.598, 16.395], [5.044, 3.888, 18.459], [4.339, -0.243, 13.933], [4.592, 0.143, 10.662], [6.976, 7.486, 17.008], [7.886, 3.285, 15.269], [6.046, 2.995, 12.38], [9.159, 4.531, 15.626]]}, "run_times": ["melt and quench of 2 cells with the learned potential PET-MAD, 64 runs (168 atoms): 2,288 to 5,323 s each on 4 vCPUs (AMD EPYC, Intel Xeon).", "r²SCAN relaxation, 128 runs (168 atoms): 71 to 881 s each on 16 vCPUs (AMD EPYC, Intel Xeon).", "HSE06 single point, 4 runs (168 atoms): 429 to 846 s each on 16 vCPUs (AMD EPYC, Intel Xeon)."]}